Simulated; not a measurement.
{"formula": "GdVO3", "space_group": "Pnma", "property": "vacancy", "of": {"defect": "O vacancy", "site": ["O", "8d", 0.1918, 0.5531, 0.6988], "charge": 0}, "method": {"name": "r²SCAN+U (U = 1 eV on V) supercell, relaxed in a fixed cell", "program": "dft"}, "notes": ["It is in a ferrimagnetic supercell of 80 atoms that repeats every 10.7 Å.", "With a U, the energy of elemental O has a shift that is fitted to measured formation enthalpies.", "In the compound the chemical potential of O is at most its element's, and wherever it is lower, the vacancy costs less by as much.", "Only the neutral defect was calculated, though in a crystal with a gap a charged one may cost less.", "An element's sites are numbered in the order in which the structure lists them.", "The remaining notes are on the crystal's structure and ground state.", "In our tests on oxides, the gap in r²SCAN with a U missed measured ones by 0.5 eV on average, and was about as often too wide as too narrow.", "r²SCAN+U can choose the wrong magnetic order, or give one to a crystal that really has none."], "values": {"formation_energy_with_its_atom_put_in_its_element_eV": 6.34, "element_as": "O₂'s fitted energy", "change_of_net_moment_muB": -2.0}, "structure": {"cell": {"a": 5.701, "b": 7.59, "c": 5.331}, "sites": [["Gd", "4c", 0.0675, 0.25, 0.4822], ["V", "4a", 0, 0, 0], ["O", "4c", 0.4626, 0.25, 0.6054], ["O", "8d", 0.1918, 0.5531, 0.6988]], "relaxed_in": "r²SCAN+U (U = 1 eV on V)", "starting_structure": "a calculated one from the Materials Project"}, "ground_state": {"method": "r²SCAN+U", "program": "dft", "energy_above_hull_meV_per_atom": 0, "magnetic_order": "ferrimagnetic"}, "notes_on_the_results": {"notes": ["Of the sites that DFT relaxed, the cheapest is O2.", "Relaxing moves the nearest atoms: 2 V by 0.03 Å inwards on average; 1 Gd by 0.09 Å outwards.", "The crystal's gap in r²SCAN+U is 0.88 eV, and the vacancy leaves 1.0 electrons in it, about 0.4 eV above the valence band. Further filled levels lie up to about 0.1 eV above the valence band.", "Taken as a simple anion's, the vacancy frees two electrons. A U can hold them on single atoms, so relaxations were started with them on chosen atoms, and with none chosen. In the lowest, they go partly to 1 V at 2.0 Å from the empty site. The moment within that atom's sphere is 2.0 μB, against 1.5 in the crystal. Of the three starts, one ended in that state. The start on 1 V at 2.0 Å and 1 V at 4.0 Å ended with them on no single atom with a U, at about the same energy. The start with none chosen ended with them on no single atom with a U, at about the same energy. Other placements may be lower.", "A learned potential (PET-OMat) gave DFT its first guesses, and found no other low minimum by pushing the atoms around this vacancy. Also relaxed: O1, 0.13 eV higher (its largest move is O's 0.09 Å)."]}, "run_times": {"this_property": ["The learned potential PET-OMat, relaxations of a supercell with a vacancy (79 atoms, 2 defect positions): 68 s on 16 vCPUs (AMD EPYC).", "r²SCAN+U relaxation in a fixed cell, 7 runs (16 k-points, spin-polarised): from 4.1 min (80 atoms, 5 steps) to 16 min (79 atoms, 13 steps) on 16 vCPUs (AMD EPYC), summing to 56 min.", "r²SCAN+U single point (20 atoms, 64 k-points, spin-polarised): 32 s on 4 vCPUs (AMD EPYC).", "r²SCAN+U single point, 3 runs (spin-polarised): from 22 s (20 atoms, 192 k-points) to 7.5 min (79 atoms, 48 k-points) on 16 vCPUs (AMD EPYC), summing to 12 min.", "Together these used 19 vCPU-hours.", "Its runs, timed or not, include those on the perfect crystal, but not any shared ones behind its element's energy."]}}